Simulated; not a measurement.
{"property": "core-level binding energies and their shifts (XPS)", "surface": "hydroxylated anatase TiO₂(001), with 4.7 terminal OH per nm²", "species": "TiCl4 (titanium tetrachloride), adsorbed whole. Its Ti is bonded to 1 O of the surface; 2 of its Cl are each bonded to 1 Ti of the surface. It accepts 4 hydrogen bonds. Within the slab 1 O–H bond opened and 1 Ti–O and 1 O–H bonds formed.", "structure_from": "r²SCAN+rVV10 in our DFT code relaxed it, after a search with a learned potential. It's the lowest structure found in which the adsorbate stays whole, and its reactions, which may lead lower, weren't searched for. In that functional it lies at -1.51 eV from the clean slab and the free adsorbate.", "series": ["Core levels after adsorption of compounds of Ti on hydroxylated anatase TiO₂(001), with 4.7 terminal OH per nm², changing the ligands", "Core levels after adsorption of the compounds MCl4 on hydroxylated anatase TiO₂(001), with 4.7 terminal OH per nm², changing the central atom M", "Core levels after adsorption of TiCl4 on hydroxylated crystalline oxides, changing the oxide", "Core levels after adsorption of TiCl4 on anatase TiO₂(001), changing how the surface is ended"], "slab": "The slab was cut from the bulk crystal, with 4 trilayers, of which the lowest 2 are held. Split water has opened every third row of its Ti–O–Ti bridges, at places that were sought with the learned potential PET-MAD and ranked in r²SCAN+rVV10. Its back has the same ending, which is held too. Here its cell has 12 H, 78 O, 37 Ti and 4 Cl in all, on 1.28 nm², which makes 0.78 of the added species per nm². The spacing of the opened rows is this cell's, and the slab leaves out the real clean face's reconstruction. One OH in six gives no hydrogen bond.", "definition": "A binding energy is the energy that takes one electron out of that atom's core shell, with the other electrons relaxed and the nuclei held, as in the main line of an X-ray photoelectron spectrum (XPS). It counts from the clean face's vacuum level, with the substrate's own lines held where they are on the clean face, as spectra are aligned in practice. A measured spectrum counts from the sample's Fermi level, and so lies several eV lower, so it's the distances between the lines here, the substrate's included, that compare with one. A shift is this line less the other, so that a positive one is a higher binding energy. Its initial-state part is the change in the depth of the shell's Kohn–Sham level without a hole, and its final-state part is the rest, which is negative where the hole is better screened. Satellites, multiplets and vibrations are left out.", "method": "Plane-wave PAW DFT in VASP 6.6.1, in r²SCAN, HSE06 and PBEsol, all on that one structure, with a cutoff of 450 eV, real-space projectors, Gaussian smearing of 0.05 eV, a shifted 2×2 mesh, and the Coulomb kernel cut off across the vacuum. The PAW files are H, O, Ti_sv and Cl_GW. Each energy is the difference of two self-consistent total energies, with and without the hole (ΔSCF). The hole is spherical and has no spin, and the rest of the core is frozen. The runs have no spin. The electron leaves the slab. Our own classical correction turns the thin slab, with a hole in every cell, into a thick solid with one hole. It treats the hole as a charge in a layered dielectric (after Komsa and Pasquarello, Phys. Rev. Lett. 110, 095505, 2013), whose permittivity is the slab's own answer to a field in r²SCAN. With a hole the bands' fillings are held, with few or no empty bands, so VASP's warnings of too few bands and of their order are expected. The energy is minimised until a step gains under 3 meV, or for at most 16 steps (twice, if those still gain over 30), in PBEsol from the ground state's orbitals, and then in each other functional from the last one's. That aims at the state which grows out of the ground state, though where the hole pulls an empty level down, electrons can drift into it. HSE06 took one point of that mesh, plus r²SCAN's change from there to the whole mesh. Charges are Bader's, from critic2, and count the hole's own. They're only a rough guide to a shift, since a hole makes its atom's basin swell, and the border between two atoms of one element moves easily. So a species' gain of Bader electrons overstates what the hole draws from the slab, most of all where its atom is bonded to the surface. A bond here is a distance within about 0.4 Å of the sum of two covalent radii.", "scale": "The calculation gives only differences, so each functional is made to match one measured line of each element, which no shift depends on: Ti 2p3/2 at 453.8 eV from the Fermi level in titanium (as given by the X-Ray Data Booklet), with HSE06 made to match r²SCAN on TiCl4 gas instead; Cl 2p3/2 at 207.39 eV in HCl gas (as given by Beach, 1985); O 1s at 539.9 eV in H2O gas (as given by Ozaki et al., 2016). ", "known_errors": "Our lab check was on OH, water and small molecules on oxides, half of them on TiO₂. r²SCAN missed 14 measured shifts between two lines of one element in one sample by 0.30 eV on average, or 11% of their mean size (HSE06 by 0.31 eV and PBEsol by 0.29 eV), and by 1.1 at most, and had the right sign in 14 of the 14 of 0.2 eV or more. It missed 4 distances between lines of unlike elements by 0.34 eV on average, or 0.16% (HSE06 by 0.26 eV and PBEsol by 0.53 eV), and by 0.5 at most. That met our own marks. It had no case like this one, with such a species on this sort of substrate, so these values' errors may be larger. A transition metal's own line in a compound is less sure: r²SCAN missed 6 measured shifts of Ti, Cr, Fe and Co between gases by 0.45 eV on average, or 18% (HSE06 by 0.30 eV). The scale of Ti is set in a metallic crystal, and carries over to other materials less well. On such scales r²SCAN's binding energies of gases were off from measurements by -0.1 to +0.1 eV for Sn, -1.2 to -0.3 eV for Ti, -1.1 to -0.3 eV for Cr, +0.3 to +0.4 eV for Fe and +0.2 to +0.9 eV for Co (at most 0.3%), and no other element was tested. A distance between such a line and another element's has that error too, and shifts between like compounds should be surer. On the molecules by which we chose the PAW files, r²SCAN's shifts differed on average from those of all-electron PySCF, whose whole core relaxes, by 0.09 eV for Ti (3%; 3 molecules; 0.10 eV in the final-state part alone), 0.09 eV for Cl (3%; 7 molecules; 0.03 eV in the final-state part alone) and 0.03 eV for O (2%; 8 molecules; 0.05 eV in the final-state part alone). In tests on a few insulators and semiconductors, a line moved by 0.03 eV on average and 0.16 at most with the holes twice as far apart, at the same coverage (21 holes, in PBEsol); by 0.03 eV on average and 0.10 at most with a thicker slab (9 holes, in PBEsol); by 0.01 eV on average and 0.08 at most with a finer k-mesh (15 holes, in PBEsol); by 0.03 eV on average and 0.13 at most with a cutoff of 600 eV and exact projectors (9 holes, in r²SCAN). Between our thin slabs of one compound, the distance of the substrate's own lines from each other varies by up to about 0.4 eV (0.7 in SrTiO₃). No shift of a surface species from a free molecule was checked against measurements, and such a one also has the error of the face's vacuum level. The lines are for this coverage, and include the field of the species in the other cells. In three PBEsol tests outside metals, a quarter of the coverage moved a line by 0.14 to 0.37 eV, or 14 to 27% of the species' change to the vacuum level. A line also depends on its structure: bonds 0.02 Å shorter moved one molecule's Hf 4f by 0.22 eV.", "not_calculated": "The lines of 1 further sort of atom in or beside the species.", "substrate": {"about": "Its own lines are of a hole on one atom near the clean slab's middle, which is only 5 Å under its outermost atoms, moved by their initial-state shifts to the mean of that element's atoms there.", "binding_energy_eV": {"Ti 2p3/2": {"r²SCAN": 463.5, "HSE06": 463.84, "PBEsol": 463.03}, "O 1s": {"r²SCAN": 535.65, "HSE06": 535.76, "PBEsol": 535.69}}, "standard_deviation_of_those_atoms'_levels_in_r²SCAN_eV": {"Ti": 0.06, "O": 0.12}, "electronic_permittivity_in_the_slab's_middle_in_r²SCAN": 5.7, "change_of_the_vacuum_level_from_the_clean_face's_in_r²SCAN_eV": -0.04}, "lines": [{"line": "Ti 2p3/2", "atom": "Ti1", "which_is": "Ti in TiCl4, bonded to 4 Cl, and to O of the surface", "atoms_like_it_with_itself": 1, "bond_lengths_ang": {"Cl": [2.25, 2.25, 2.36, 2.37], "surface O": [1.75]}, "height_over_the_clean_face's_outermost_heavy_atom_ang": 1.0, "doubt": "Its energy was slow to settle, probably as electrons drifted into a level that the hole pulls down. So every functional's value may include some or all of that transfer, and a measured line may be split, or lie higher. ", "binding_energy_eV": {"r²SCAN": 463.62, "HSE06": 463.77, "PBEsol": 463.15}, "shifts": [{"from": "the substrate's own line", "eV": {"r²SCAN": 0.12, "HSE06": -0.07, "PBEsol": 0.12}, "initial-state_part_in_r²SCAN_eV": -0.1, "final-state_part_in_r²SCAN_eV": 0.22}, {"from": "free TiCl4's Ti bonded to 4 Cl", "eV": {"r²SCAN": -1.34, "HSE06": -1.19, "PBEsol": -1.4}, "initial-state_part_in_r²SCAN_eV": -0.04, "final-state_part_in_r²SCAN_eV": -1.3}], "in_r²SCAN": {"bader_charge_without_and_with_the_hole_e": [2.09, 1.85], "species'_gain_of_bader_electrons_with_the_hole": 0.47, "correction_for_the_hole's_images_already_included_eV": 2.68}}, {"line": "Cl 2p3/2", "atom": "Cl2", "which_is": "Cl in TiCl4, bonded to Ti, and to Ti of the surface", "atoms_like_it_with_itself": 2, "bond_lengths_ang": {"Ti": [2.36], "surface Ti": [2.62]}, "hydrogen_bonds": ["accepted from O, 2.51 Å from the H"], "height_over_the_clean_face's_outermost_heavy_atom_ang": 0.9, "binding_energy_eV": {"r²SCAN": 204.64, "HSE06": 204.76, "PBEsol": 204.58}, "shifts": [{"from": "free TiCl4's Cl bonded to Ti", "eV": {"r²SCAN": -1.39, "HSE06": -1.3, "PBEsol": -1.45}, "initial-state_part_in_r²SCAN_eV": -0.13, "final-state_part_in_r²SCAN_eV": -1.26}], "in_r²SCAN": {"bader_charge_without_and_with_the_hole_e": [-0.64, 0.03], "species'_gain_of_bader_electrons_with_the_hole": 0.2, "range_of_the_like_atoms'_initial-state_shifts_from_this_one_eV": [0.0, 0.06], "correction_for_the_hole's_images_already_included_eV": 2.68}}, {"line": "Cl 2p3/2", "atom": "Cl3", "which_is": "Cl in TiCl4, bonded to Ti", "atoms_like_it_with_itself": 2, "bond_lengths_ang": {"Ti": [2.25]}, "hydrogen_bonds": ["accepted from O, 2.60 Å from the H"], "height_over_the_clean_face's_outermost_heavy_atom_ang": 1.9, "binding_energy_eV": {"r²SCAN": 204.28, "HSE06": 204.39, "PBEsol": 204.23}, "shifts": [{"from": "free TiCl4's Cl bonded to Ti", "eV": {"r²SCAN": -1.74, "HSE06": -1.68, "PBEsol": -1.8}, "initial-state_part_in_r²SCAN_eV": -0.57, "final-state_part_in_r²SCAN_eV": -1.17}], "in_r²SCAN": {"bader_charge_without_and_with_the_hole_e": [-0.58, 0.08], "species'_gain_of_bader_electrons_with_the_hole": 0.22, "correction_for_the_hole's_images_already_included_eV": 2.81}}, {"line": "Ti 2p3/2", "atom": "Ti4", "which_is": "surface Ti bonded to 5 O, and to Cl of the species", "atoms_like_it_with_itself": 2, "bond_lengths_ang": {"O": [1.72, 1.92, 1.92, 2.0, 2.25], "species Cl": [2.56]}, "height_over_the_clean_face's_outermost_heavy_atom_ang": -1.6, "binding_energy_eV": {"r²SCAN": 463.36, "HSE06": 463.62, "PBEsol": 462.89}, "shifts": [{"from": "the substrate's own line", "eV": {"r²SCAN": -0.14, "HSE06": -0.22, "PBEsol": -0.14}, "initial-state_part_in_r²SCAN_eV": -0.29, "final-state_part_in_r²SCAN_eV": 0.15}], "in_r²SCAN": {"bader_charge_without_and_with_the_hole_e": [2.27, 2.07], "range_of_the_like_atoms'_initial-state_shifts_from_this_one_eV": [0.0, 0.1], "correction_for_the_hole's_images_already_included_eV": 2.39}}, {"line": "O 1s", "atom": "O5", "which_is": "surface O bonded to 2 Ti, and to Ti of the species", "atoms_like_it_with_itself": 1, "bond_lengths_ang": {"Ti": [2.18, 2.25], "species Ti": [1.75]}, "height_over_the_clean_face's_outermost_heavy_atom_ang": -0.8, "binding_energy_eV": {"r²SCAN": 536.28, "HSE06": 536.38, "PBEsol": 536.28}, "shifts": [{"from": "the substrate's own line", "eV": {"r²SCAN": 0.63, "HSE06": 0.62, "PBEsol": 0.6}, "initial-state_part_in_r²SCAN_eV": 0.4, "final-state_part_in_r²SCAN_eV": 0.23}], "in_r²SCAN": {"bader_charge_without_and_with_the_hole_e": [-1.13, -0.73], "correction_for_the_hole's_images_already_included_eV": 2.6}}, {"line": "O 1s", "atom": "O6", "which_is": "surface O bonded to 2 H and Ti", "atoms_like_it_with_itself": 1, "bond_lengths_ang": {"H": [0.97, 0.97], "Ti": [2.13]}, "hydrogen_bonds": ["donated to Cl, 2.51 Å from the H", "donated to Cl, 2.57 Å from the H"], "height_over_the_clean_face's_outermost_heavy_atom_ang": 0.4, "binding_energy_eV": {"r²SCAN": 539.85, "HSE06": 539.96, "PBEsol": 539.66}, "shifts": [{"from": "the substrate's own line", "eV": {"r²SCAN": 4.19, "HSE06": 4.2, "PBEsol": 3.97}, "initial-state_part_in_r²SCAN_eV": 1.61, "final-state_part_in_r²SCAN_eV": 2.58}], "in_r²SCAN": {"bader_charge_without_and_with_the_hole_e": [-1.26, null], "correction_for_the_hole's_images_already_included_eV": 2.6}}, {"line": "O 1s", "atom": "O7", "which_is": "surface O bonded to 2 Ti", "atoms_like_it_with_itself": 1, "bond_lengths_ang": {"Ti": [1.77, 1.86]}, "height_over_the_clean_face's_outermost_heavy_atom_ang": -1.5, "binding_energy_eV": {"r²SCAN": 535.36, "HSE06": 535.42, "PBEsol": 535.43}, "shifts": [{"from": "the substrate's own line", "eV": {"r²SCAN": -0.29, "HSE06": -0.34, "PBEsol": -0.26}, "initial-state_part_in_r²SCAN_eV": -0.33, "final-state_part_in_r²SCAN_eV": 0.04}], "in_r²SCAN": {"bader_charge_without_and_with_the_hole_e": [-1.06, -0.7], "correction_for_the_hole's_images_already_included_eV": 2.38}}], "agreement_of_the_functionals": {"shifts_whose_sign_they_agree_on": 7, "shifts_whose_sign_they_disagree_on": 0, "other_shifts_within_0.1_eV_of_zero_in_one_or_more": 1, "their_mean_span": "0.14 eV, or 11% of the shifts' mean size"}, "clean_face's_top_atoms'_binding_energies_in_r²SCAN_eV": ["O bonded to H and Ti, 0.1 Å deep: 536.17", "O bonded to H and Ti, 0.1 Å deep: 536.97", "Ti bonded to 5 O, 1.7 Å deep: 463.21", "O bonded to 2 Ti, 0.9 Å deep: 535.73", "O bonded to 3 Ti, 1.9 Å deep: 535.79", "O bonded to 3 Ti, 3.5 Å deep: 535.63"], "structure": {"about": "In Å, with z along the outward normal. The atoms with lines are numbered, and the rest of the species and the slab's nearest atoms follow.", "cell_ang": [[11.325, 0.0, 0.0], [0.0, 11.325, 0.0], [0.0, 0.0, 24.0]], "atoms": ["Ti1 0.00 0.00 0.00", "Cl2 0.06 -2.36 -0.02", "Cl3 2.03 0.03 0.97", "Ti4 -0.04 2.11 -2.57", "O5 -0.02 0.02 -1.75", "O6 0.10 -5.62 -0.58", "O7 -0.05 -3.74 -2.47", "Cl -2.02 -0.06 0.99", "Cl -0.06 2.37 -0.03", "H 0.42 -4.84 -0.11", "H 0.39 -6.43 -0.13", "O -0.03 3.83 -2.45", "Ti -0.03 -1.98 -2.61", "Ti -0.04 -5.59 -2.71", "O 1.82 1.84 -2.98", "O -1.89 1.85 -2.98", "O -0.04 1.94 -4.56", "H -3.33 -1.96 -0.13", "H 3.31 -1.94 -0.13", "O -1.94 -5.70 -3.00", "O 1.87 -5.69 -3.01", "O -0.03 -1.84 -4.52", "O -0.04 -5.57 -4.61", "O -1.92 -1.69 -2.91", "O 1.86 -1.72 -2.93", "Ti 1.81 1.95 -4.96", "Ti -1.89 1.96 -4.96", "O 3.76 0.25 -1.94", "O -1.97 -3.71 -5.33", "O -3.84 0.26 -1.93", "O -3.76 -2.38 -0.89", "O 1.91 -3.72 -5.35", "O 3.70 -2.38 -0.90"]}, "run_times": ["the ground state of a slab in VASP, in PBEsol and then r²SCAN, with its answer to a field (131 atoms): 1,937 s on 16 vCPUs (Intel Xeon).", "the ground state of a slab in VASP, in PBEsol and then r²SCAN and then HSE06 (131 atoms): 3,589 s on 16 vCPUs (AMD EPYC).", "a core hole of a slab in VASP, in PBEsol and then r²SCAN, 7 runs (131 atoms): 547 to 1,219 s each on 16 vCPUs (AMD EPYC, Intel Xeon).", "a core hole of a slab in VASP, in PBEsol and then r²SCAN and then HSE06, 7 runs (131 atoms): 1,942 to 2,925 s each on 16 vCPUs (AMD EPYC, Intel Xeon)."]}